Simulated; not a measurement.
{"step": "SiHCH3* → CH3* + SiH*", "face": "CsCl-type RuSi(110)", "about": "Part of a network of reactions for the thermal atomic layer deposition of RuSi on itself. The slab was cut from the crystal at rev-vdW-DF2's lattice (a = 2.931 Å), and is 6.3 Å thick, with its lowest 50% of atoms held and Ru and Si outermost. In rev-vdW-DF2 it had the lowest surface energy of 8 endings of 5 low-index faces that aren't polar, each in its smallest cell, at chemical potentials midway between those of the film's equilibria with its two neighbouring solids. In rev-vdW-DF2's tests of this slab with Cl, CO and an adatom, a finer k-mesh than the energies' moved an energy of adsorption by up to 0.03 eV (1.5%), a wider cell (where the site was the same) by 0.02 eV (1.1%), and more held layers by 0.04 eV (2.2%), where the percentages are of those energies' mean size. The film is taken to be this form of the crystal, though it may grow in another, or be amorphous.", "method": "Plane-wave PAW DFT in our DFT code. rev-vdW-DF2 made the structures and vibrations, from starts that learned potentials proposed, and r²SCAN+rVV10, optB88-vdW and RPBE are single points on those structures. optB88-vdW is close kin to rev-vdW-DF2, so their agreement shows little, and RPBE has no dispersion, so it binds large fragments too weakly. A star marks what is adsorbed. Each fragment is alone in its cell on a clean face, where a film that grows is crowded and rough. Energies are electronic, with no zero-point energy unless they say so. The slab is Ru32Si32, with its lowest 32 atoms held, in a cell of 0.97 nm² by 22.5 Å, with a dipole correction. Its k-mesh is 2×2 shifted for structures and 3×3 for energies, which are extrapolated from a Gaussian smearing of 0.2 eV. Each energy had a search for lower electronic states. rev-vdW-DF2's also tested for a magnet, and the other methods have spin only where it found one. Wavenumbers are with the slab held still, so by the reduced mass the stretch of a bond to one of its atoms is too low, by up to about half where that atom is much the lighter. Reactants and products are each at their lowest found, and apart, from runs that aren't among those timed here. Atoms count as bonded within 1.22 times the sum of their covalent radii plus 0.1 Å, and hollows of different stacking aren't told apart.", "search": "The learned potential PET-MAD began 18 scans and 40 guesses with the bonds half made, and refined the lowest, which it also tried at 24 other places. Another learned potential climbed from 32 copies of the lowest tops. DFT tried 2 of the lowest paths, and a lower one may exist. Moves between sites and conformers are taken to be faster than the step. One calculator jumped between all these structures, which is the likely cause of any warning on its trajectory's energy.", "known_errors": ["Against 15 barriers of small molecules on Ru, Rh, Ir and NiAl, derived from measurements (three are those of functionals that match molecular beams, one of them RPBE), the mean absolute error was 0.41 eV (46% of the mean size) in rev-vdW-DF2, 0.50 (55%) in r²SCAN+rVV10, 0.35 (39%) in optB88-vdW and 0.16 (18%) in RPBE. On average rev-vdW-DF2 put the 7 from the gas 0.56 eV (77%) too low, the 5 splittings on the surface 0.29 eV (31%) too low and the 3 recombinations 0.28 eV (22%) too high. In rev-vdW-DF2, 29 differences between them of over 0.2 eV (0.87 on average) were 58% off, and 86% had the right sign. So rev-vdW-DF2 missed our pass mark (0.2 eV and 25%, with differences under 50% off and 85% right in sign). RPBE met it. Trends between faces are barely tested. No measured case had a halogen, a precursor or a large ligand, or was on Mo or a silicide.", "A random 162 steps were searched again on PET-MAD alone, about three times as hard and from another seed. In rev-vdW-DF2 its top was over 0.1 eV lower (about 14% of a typical barrier) in 24, and that much higher in 11. Only 10 of the lower ones were converged saddles that lead to the products, and those were at most 0.5 eV lower.", "As a test of the program alone, VASP made r²SCAN+rVV10 single points on the same structures for 1099 steps of smaller fragments without spin. Its barriers differed from our DFT code's by a mean 0.004 eV (0.6% of their mean size), and by at most 0.03."], "outcome": "The top is a saddle that was converged on DFT's forces, with a negative curvature along its mode. DFT relaxations from its two sides gave the structures before and after it. Those could stop at 0.05 eV/Å, so either may be a shelf and no true minimum.", "top_above_the_reactants_eV": {"rev-vdW-DF2": 1.11, "r²SCAN+rVV10": 1.26, "optB88-vdW": 1.01, "RPBE": 1.13, "range": "0.25 eV, 22% of their mean size (0.25 eV without RPBE)"}, "reaction_energy_eV": {"rev-vdW-DF2": 0.86, "r²SCAN+rVV10": 0.99, "optB88-vdW": 0.82, "RPBE": 0.98, "range": "0.17 eV, 19% of their mean size (0.17 eV without RPBE)", "signs": "agree"}, "rates": {"about": "By transition-state theory, at kT/h over the highest in free energy of the top and the two sides, with no tunnelling, diffusion or count of equivalent paths. Where two fragments meet, a constant is per site, and is to be multiplied by both coverages. The adsorbate's atoms vibrate harmonically on a rigid slab, with imaginary modes and those under 50 cm⁻¹ raised to that, which understates the entropy of what is loosely bound.", "°C": [200, 300, 400], "forward": {"rev-vdW-DF2_zero_point_change_to_the_top_eV": -0.02, "rev-vdW-DF2_prefactor_over_the_top_at_300_°C_per_s": "2.3e+12", "log10_rate_constant_per_s": {"rev-vdW-DF2": [0.6, 2.7, 4.2], "r²SCAN+rVV10": [-0.9, 1.4, 3.1], "optB88-vdW": [1.8, 3.6, 5.0], "RPBE": [0.4, 2.5, 4.0], "range": [2.7, 2.2, 1.9], "range_without_RPBE": [2.7, 2.2, 1.9]}}, "backward": {"rev-vdW-DF2_zero_point_change_to_the_top_eV": 0.01, "rev-vdW-DF2_prefactor_over_the_top_at_300_°C_per_s": "8.4e+11", "log10_rate_constant_per_s": {"rev-vdW-DF2": [9.2, 9.6, 10.0], "r²SCAN+rVV10": [9.0, 9.5, 9.9], "optB88-vdW": [9.9, 10.2, 10.4], "RPBE": [10.3, 10.6, 10.8], "range": [1.3, 1.1, 0.9], "range_without_RPBE": [0.9, 0.7, 0.5]}}}, "in_rev-vdW-DF2": {"apart": {"SiHCH3*": "Si to 2 Ru and 1 Si; H to 1 Ru", "CH3*": "C to 1 Ru", "SiH*": "Si to 2 Ru and 1 Si"}, "along_the_path": {"before": {"eV_against_the_top_on_the_structures_mesh": -1.04, "parting_C1–Si5_Å": 1.9, "bonded": "Si to 2 Ru and 1 Si"}, "top": {"eV_against_the_top_on_the_structures_mesh": 0.0, "parting_C1–Si5_Å": 2.26, "bonded": "C to 1 Si; Si to 2 Ru and 2 Si"}, "after": {"eV_against_the_top_on_the_structures_mesh": -0.23, "parting_C1–Si5_Å": 3.12, "bonded": "C to 1 Si; Si to 2 Ru and 2 Si"}}, "at_the_top": {"bonds_to_the_slab_Å": {"C1–Si(s)": [2.13], "Si5–Ru(s)": [2.36, 2.36], "Si5–Si(s)": [2.46, 2.92]}, "own_bonds_Å": {"C1–H2": 1.1, "C1–H3": 1.1, "C1–H4": 1.11, "C1–Si5": 2.26, "Si5–H6": 1.5}, "bader_charge_e": 0.03, "bader_charges_e": {"C1": -0.72, "H2": 0.05, "H3": 0.05, "H4": 0.04, "Si5": 1.24, "H6": -0.62}, "work_function_eV": {"clean": 5.14, "with_it": 4.56}, "d_band_centre_of_the_bonded_atoms_when_clean_eV": -1.33, "largest_move_of_a_slab_atom_Å": 0.53, "wavenumbers_cm-1": "162i 111 130 168 227 348 378 451 621 703 766 1205 1362 1387 2084 2889 2971 3035", "structure_Å": "C1 0.00 0.00 2.65; H2 0.02 1.09 2.78; H3 -1.02 -0.39 2.78; H4 0.58 -0.40 3.51; Si5 1.71 -1.21 1.80; H6 2.26 -1.60 3.14; Si(s) 0.00 0.00 0.52; Si(s) 3.54 -2.50 -0.06; Ru(s) 2.60 -0.08 -0.07; Ru(s) 0.93 -2.43 -0.07"}}, "run_times": ["a search for a fragment's poses with the learned potential PET-MAD (70 atoms): 196 s on 16 vCPUs (AMD EPYC).", "a search for a step's saddles with the learned potential PET-MAD (70 atoms): 324 s on 16 vCPUs (AMD EPYC).", "rev-vdW-DF2 search for a saddle and its ends in our DFT code, with the learned potential PET-MAD choosing the steps (70 atoms): 500 s on 16 vCPUs (AMD EPYC).", "rev-vdW-DF2 relaxation of a slab in our DFT code (64 atoms): 22 s on 16 vCPUs (AMD EPYC).", "rev-vdW-DF2 single point on a slab in our DFT code, with a search for lower electronic states, 3 runs (64 to 70 atoms): 13 to 203 s each on 16 vCPUs (AMD EPYC).", "r²SCAN+rVV10 single point on a slab in our DFT code, with a search for lower electronic states, 2 runs (64 to 70 atoms): 57 to 139 s each on 16 vCPUs (AMD EPYC).", "optB88-vdW single point on a slab in our DFT code, with a search for lower electronic states, 2 runs (64 to 70 atoms): 25 to 36 s each on 16 vCPUs (AMD EPYC).", "RPBE single point on a slab in our DFT code, with a search for lower electronic states, 2 runs (64 to 70 atoms): 15 to 31 s each on 16 vCPUs (AMD EPYC).", "searches for saddles and their ends with a learned potential, and not DFT (70 atoms): 26 s on one shared H100.", "rev-vdW-DF2 force constants of an adsorbate by finite differences in our DFT code (70 atoms): 424 s on 16 vCPUs (AMD EPYC)."]}